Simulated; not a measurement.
{"formula": "Ca2PaScP4", "space_group": "P2/m", "property": "effective masses", "method": {"name": "r²SCAN without spin–orbit coupling or phonons, as the bare bands' conductivity masses, averaged over each edge's carriers at 300 K", "program": "The DFT code and BoltzTraP2 26.3.1", "known_error": "We have no test on f bands, whose masses depend strongly on the functional."}, "notes": ["A carrier's mass is the harmonic mean over directions.", "The distance to the next band is the least at one k-point, among the states within 0.1 eV of the edge.", "In reality an actinide's 5f bands are much changed by spin–orbit coupling and by correlation, which are left out, so the figures for any edge that is made of them are only a rough guide.", "The remaining notes are on the crystal's structure and ground state.", "Few compounds of Pa have been made, so a missing competing phase is likelier than usual."], "values": {"electron_mass_mₑ": 0.42, "electron_masses_by_direction_mₑ": {"at 3° from [101]": 0.28, "along b": 0.33, "at 4° from [10−1]": 1.6}, "electron_density_of_states_mass_mₑ": 0.55, "effective_density_of_conduction_states_at_300_K_per_cm3": 1e+19, "conduction_bottom_at": "Γ", "distance_to_the_next_conduction_band_eV": 0.63, "hole_mass_mₑ": 0.7, "hole_masses_by_direction_mₑ": {"along [101]": 0.35, "along b": 0.82, "at 2° from [10−1]": 5.1}, "hole_density_of_states_mass_mₑ": 1.6, "effective_density_of_valence_states_at_300_K_per_cm3": 5.2e+19, "valence_top_at": "Γ", "distance_to_the_next_valence_band_eV": 0.0}, "structure": {"cell": {"a": 6.85, "b": 4.03, "c": 7.004, "beta": 109.05}, "sites": [["Ca", "1a", 0, 0, 0], ["Ca", "1e", 0.5, 0.5, 0], ["Pa", "1f", 0, 0.5, 0.5], ["Sc", "1g", 0.5, 0, 0.5], ["P", "2m", 0.245, 0, 0.7269], ["P", "2n", 0.2588, 0.5, 0.2767]], "relaxed_in": "r²SCAN", "starting_structure": "a calculated one from the Alexandria database"}, "ground_state": {"method": "r²SCAN", "program": "dft", "energy_above_hull_meV_per_atom": 26, "magnetic_order": "none"}, "notes_on_the_results": {"notes": ["The remaining notes are on the crystal's structure and ground state.", "At its size, the gap in r²SCAN is typically 20 to 40% too narrow, by our tests, and can be under half the real one."]}, "run_times": {"this_property": ["r²SCAN single point with band energies (8 atoms, 120 k-points, bands at 88 k-points): 26 s on 4 vCPUs (Intel Xeon).", "r²SCAN single point with band energies, 4 runs (8 atoms, 120 k-points): from 8 s (bands at 261 k-points) to 19 s (bands at 320 k-points) on 16 vCPUs (Intel Xeon), summing to 56 s.", "BoltzTraP2, band interpolation and Boltzmann transport (8 atoms, 5 bands, 610 irreducible k-points): 9 s on 4 vCPUs (AMD EPYC).", "Together these used 17 vCPU-minutes."]}}